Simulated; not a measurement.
{"formula": "NaMnSeS", "space_group": "Pmmn", "property": "relaxed structure and formation energy", "method": {"name": "r²SCAN", "program": "dft", "known_error": "On compounds other than oxides and halides in our tests, it missed measured formation enthalpies by 0.06 eV per atom and volumes by 1.6% on average. Its competing phases and elements may have used any of our builds. Put on one zero, their energies agreed within 0.13 meV per atom in nine of ten, but about one magnetic run in fifty ended in another state."}, "notes": ["A learned potential took the relaxation's first steps, and DFT finished it. No distortion of lower symmetry was looked for, except any that an order of spins or orbitals brings, so the crystal may be unstable against one.", "The hull is built from a list of measured and predicted phases of these elements, in the same method. Most of those were relaxed by a learned potential and then loosely by DFT, which in a few left the potential's cell as it was.", "In our tests the cohesive energies of 22 transition metals missed by 0.4 eV per atom on average, and a compound carries its elements' errors in proportion.", "Our list of phases has no other structure of this formula, so none was compared.", "Its gap is called direct or indirect in the zone of the magnetic cell, which is twice as large as the crystal's primitive cell and folds its bands.", "r²SCAN can choose the wrong magnetic order, or give one to a crystal that really has none."], "caution": "Some of these results are doubtful; see the notes after them.", "values": {"formation_energy_eV_per_atom": -1.076, "energy_above_hull_meV_per_atom": 1, "cohesive_energy_eV_per_atom": 3.52, "band_gap_eV": 0.37, "gap_is_direct": false, "least_direct_gap_eV": 0.43, "density_g_per_cm3": 3.87, "volume_Å3_per_atom": 20.26, "magnetic_order": "antiferromagnetic", "kind_of_order_is_decided_in_this_method": true, "net_moment_μB_per_formula_unit": 0.0, "dimensions_of_bonding": 3, "is_polar": false, "nearest_neighbours_Å": {"Mn–S": 2.36, "Mn–Se": 2.48, "Na–S": 2.83}, "neighbours": {"Na": "2 S at 2.83 Å and 4 Se (2 at 2.89 and 2 at 3.02 Å) [NaS₂Se₄ octahedron, angles 72 to 106°]", "Mn": "4 S (2 at 2.36 and 2 at 2.88 Å) and 2 Se at 2.48 Å [MnS₄Se₂ octahedron, uneven bonds, angles 86 to 97°]", "Se": "2 Mn at 2.48 Å (91° apart) and 4 Na (2 at 2.89 and 2 at 3.02 Å)", "S": "4 Mn (2 at 2.36 and 2 at 2.88 Å, the nearest two 97° apart) and 2 Na at 2.83 Å"}, "shortest_distances_of_other_pairs_Å": {"Na–Na": 3.54, "Mn–Mn": 3.54, "Na–Mn": 3.77}, "lowest_mixture_of_other_formulas": [{"formula": "NaMnS2", "space_group": "Pmn2_1", "share_of_atoms": 0.5, "formation_energy_eV_per_atom": -1.146, "structure_is_by_analogy": true}, {"formula": "NaMnSe2", "space_group": "R-3m", "share_of_atoms": 0.5, "formation_energy_eV_per_atom": -1.007, "structure_is_by_analogy": true}], "energy_above_that_mixture_meV_per_atom": 1}, "structure": {"origin_choice": 2, "cell": {"a": 3.539, "b": 5.753, "c": 7.96}, "sites": [["Na", "2a", 0.25, 0.25, 0.1374], ["Mn", "2a", 0.25, 0.25, 0.6113], ["Se", "2b", 0.25, 0.75, 0.1706], ["S", "2b", 0.25, 0.75, 0.5848]], "relaxed_in": "r²SCAN", "before_relaxation": {"source": "a calculated one, made by putting other elements into a structure from the Materials Project or the Crystallography Open Database and relaxing it with the learned potential PET-OMat", "space_group": "Pmmn", "origin_choice": 2, "cell": {"a": 3.546, "b": 5.766, "c": 8.1}, "sites": [["Na", "2a", 0.25, 0.25, 0.1396], ["Mn", "2a", 0.25, 0.25, 0.6108], ["Se", "2b", 0.25, 0.75, 0.1738], ["S", "2b", 0.25, 0.75, 0.5821]]}}, "notes_on_the_results": {"notes": ["Through its 4 Se and 2 S, Na shares edges with 6 Na and 6 Mn, and corners with 2 Na (Na–Se–Na 169°) and 4 Mn. Through its 2 Se and 4 S, Mn shares edges with 6 Na and 6 Mn, and corners with 4 Na and 2 Mn (Mn–S–Mn 172°).", "The formation energy is relative to bcc Na, antiferromagnetic δ-Mn (lower in r²SCAN than its usual form), trigonal Se and orthorhombic S₈.", "In its magnetic order, a distortion strains the crystal by up to 0.3%, which is averaged out in the structure that is given.", "Without a U, the gap in r²SCAN of a compound with moments on an open d shell can be several times too narrow."]}, "run_times": {"relaxation_and_ground_state": ["r²SCAN single point, 5 runs (8 atoms, spin-polarised): from 10 s (60 k-points) to 13 s (280 k-points, light settings) on 4 vCPUs (AMD EPYC), summing to 53 s.", "r²SCAN single point, 8 runs (spin-polarised): from 6 s (16 atoms, 144 k-points, light settings) to 20 s (16 atoms, 128 k-points) on 16 vCPUs, summing to 90 s.", "r²SCAN relaxation, 2 runs (spin-polarised, 6 steps): 8 s (8 atoms, 240 k-points) and 9 s (16 atoms, 60 k-points) on 16 vCPUs (AMD EPYC).", "r²SCAN single point with band energies, 3 runs (16 atoms, 128 k-points, spin-polarised): from 15 s (bands at 15 k-points) to 49 s (bands at 148 k-points) on 16 vCPUs (Intel Xeon), summing to 90 s.", "Together these used 56 vCPU-minutes."]}}